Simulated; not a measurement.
{"formula": "ThIr", "space_group": "Cmcm", "property": "optical response and colour of a metal", "method": {"name": "r²SCAN", "program": "dft", "known_error": "In our tests on 21 metals, its reflectance near 633 nm missed the measured one by 4 percentage points in the median, but by 19 to 28 in copper, TiN and AuAl₂, and in an earlier test by 38 in VN."}, "notes": ["The spectrum is that of independent particles, without local fields or spin–orbit coupling. The free electrons' damping isn't calculated, but taken as 0.1 eV. The transitions between bands are smeared by 0.1 eV, and their lifetimes, which would smooth peaks and dips, are left out.", "A reflectance is a flat surface's at normal incidence, and the colour is that of its mirror reflection in daylight. They and ε are means over polarisations. The film is free-standing and has that mean ε, and the sunlight is AM1.5G. The sphere is far smaller than the wavelength, and a value for a range is a mean over photon energy.", "The lowest plasmon is taken as the first energy at which ε₁ rises through zero with an ε₂ under 2, or under 5 if that zero is sharp. The strongest peak of energy loss can lie far higher. Over 8 eV ε₁ often grazes zero, so the plasmon can be many eV wide, and another zero could have counted. Its energy hasn't been tested against measurement."], "caution": "The crystal's structure or ground state is in some doubt; see the notes after the results.", "structure": {"cell": {"a": 3.917, "b": 11.468, "c": 4.177}, "sites": [["Th", "4c", 0, 0.1365, 0.25], ["Ir", "4c", 0, 0.4018, 0.25]], "relaxed_in": "r²SCAN", "starting_structure": "a calculated one from the Materials Project"}, "values": {"unscreened_plasma_energy_of_free_electrons_eV": 5.73, "least_unscreened_plasma_energy_over_polarisations_eV": 5.0, "polarisation_of_plasmon_and_onset": "along c", "lowest_plasmon_eV": 13.9, "interband_onset_eV": null, "reflectance_percent": {"450 nm": 56, "550 nm": 55, "633 nm": 55, "650 nm": 55}, "permittivity_at_633_nm": {"ε1": 5.7, "ε2": 26}, "interband_ε2": {"0.5 eV": 37, "0.75 eV": 21, "1 eV": 13, "1.25 eV": 12, "1.5 eV": 22, "2 eV": 26, "3 eV": 18, "5 eV": 12}, "colour_CIELAB": {"L*": 79, "a*": 1, "b*": -1, "C*": 1}, "sunlight_absorbed_by_an_opaque_piece_percent": 42, "daylight_through_a_10_nm_film_percent": 18, "width_of_hyperbolic_range_eV": 0.0, "absorption_of_a_small_sphere_in_water_um2_per_um3": {"400 to 700 nm": 11, "700 to 1350 nm": 5.9}, "mean_interband_ε2_from_800_to_2500_nm": 19}, "ground_state": {"method": "r²SCAN", "program": "dft", "energy_above_hull_meV_per_atom": 0, "magnetic_order": "none"}, "notes_on_the_results": {"notes": ["The free electrons' plasma energy is 5.73 eV (5.8 along a, 5.0 along b and 6.3 along c). The plasmon is given for light polarised along c, where the crystal conducts best. That polarisation's ε₁ first rises through zero at 1.21 eV, but with an ε₂ of 15 that is too damped to count as a plasmon. The lowest zero that is sharp, or has little loss, is the plasmon at 13.90 eV.", "Up to 8 eV, the mean ε₂ of the transitions between bands has a local peak of 26 at 1.8 eV. For light polarised along c, the ε₂ of the transitions between bands is already over 1 at 0.3 eV, the lowest energy that is looked at, so no onset is given. A clear window, in which it stays under 1 just above the plasmon, is looked for only where the plasmon lies under 5 eV.", "At 633 nm, by axis, ε is 8.3 + 30i along a, 11 + 21i along b and −1.7 + 28i along c. Depending on the polarisation, it reflects 57% along a, 50% along b and 60% along c, a contrast of 10 points.", "Between 0.5 and 5 eV, a small sphere of it in water absorbs with its most prominent peak at 1.18 eV, where its cross-section for each volume is 8.9 μm² per μm³ and ε is −3.4 + 11i for the polarisation that absorbs most. By 5 eV that cross-section has risen further, to 42. The sphere's plasmon needs ε₁ near −3.5 and a small ε₂.", "From 1.76 eV to 2.55 eV, ε₁ is negative for one polarisation and positive for another, and that is the widest of several such stretches. But to count as hyperbolic it has to be larger in size than ε₂ in both, and no such range is 0.05 eV wide. Within that stretch it comes nearest at 2.28 eV, where ε is 4.6 + 27i along a, 8.5 + 22i along b and −3.1 + 22i along c.", "The remaining notes are on the crystal's structure and ground state.", "Learned potentials relaxed some other structures of this formula and put them higher, and DFT didn't calculate them, so one may still be lower."]}, "run_times": {"this_property": ["r²SCAN single point with independent-particle optics (4 atoms, 648 k-points, 61 empty bands): 9.8 min on 4 vCPUs (AMD EPYC)."]}}